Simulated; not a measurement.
{"formula": "Rh2PtGe4", "space_group": "C2/m", "property": "orbital make-up of the electronic states", "method": {"name": "r²SCAN, with Löwdin's projections of the states", "program": "our DFT code", "known_error": "In our tests on 61 crystals, our DFT code and VASP agreed within 0.05 eV on a centre and 1 point on a share nine times in ten, but another choice of orbitals often changes a share by 10 to 60% of itself, and typically moves a centre by 0.1 eV, or by 0.3 for an early metal's d and 0.7 for a metal's p."}, "notes": ["Our DFT code projects the states on free atoms' orbitals, made orthogonal by Löwdin's method, and our own script averages over energy, so counts and shares are approximate.", "A shell's centre is the mean energy of the middle 80% of its filled states, over all its element's atoms, and its marks are the means around their 10% and 90% points. Its count includes its share of the bonds, so a formally empty shell has one too.", "Energies are from the Fermi level, and states are counted down to −12 eV, or −17 for Ge 4s and Ge 4p. A shell may have gaps between its marks, so its centre is a mean and needn't be a level. Weight in a distant band can pull a mark far out, and the centre too.", "Densities of states are of both spins, and are converged to about 5%, except beside narrow peaks and in dips. Those at the Fermi level are averaged over about 0.1 eV, so beside a steep edge they take in its tail.", "The rest of the states lies in shells that aren't named, such as most elements' outer s, or in no orbital, as between the atoms. Most metals' empty p shells aren't projected on, so their neighbours' counts and shares take in part of that weight.", "These states are calculated without spin–orbit coupling, which would split Pt 5d."], "values": {"filled_shells": {"Rh 4d": {"electrons_per_atom": 8.4, "centre_eV": -2.86, "lower_mark_eV": -5.4, "upper_mark_eV": -1.0}, "Pt 5d": {"electrons_per_atom": 8.9, "centre_eV": -3.85, "lower_mark_eV": -6.1, "upper_mark_eV": -1.8}, "Ge 4s": {"electrons_per_atom": 1.5, "centre_eV": -8.66, "lower_mark_eV": -11.1, "upper_mark_eV": -2.9}, "Ge 4p": {"electrons_per_atom": 2.5, "centre_eV": -3.65, "lower_mark_eV": -7.9, "upper_mark_eV": -0.8}}, "states_at_the_fermi_level_per_eV_per_atom": 0.33, "mean_states_per_eV_per_atom_in_ranges_from_the_fermi_level": {"−1.5 to 0 eV": 0.54, "−0.3 to 0 eV": 0.38, "0 to 0.3 eV": 0.28, "0 to 1.5 eV": 0.28}, "shares_at_the_fermi_level_percent": {"Ge 4p": 48, "Rh 4d": 32, "Pt 5d": 8, "Ge 4s": 7, "the rest": 5}, "states_at_the_fermi_level_per_eV_per_atom_of_its_element": {"Rh 4d": 0.37, "Pt 5d": 0.18, "Ge 4s": 0.04, "Ge 4p": 0.28}}, "structure": {"cell": {"a": 12.332, "b": 3.31, "c": 6.229, "beta": 115.29}, "sites": [["Rh", "4i", 0.2547, 0, 0.3072], ["Pt", "2a", 0, 0, 0], ["Ge", "4i", 0.0927, 0, 0.4614], ["Ge", "4i", 0.35, 0, 0.0285]], "relaxed_in": "r²SCAN", "starting_structure": "a calculated one from the Alexandria database"}, "ground_state": {"method": "r²SCAN", "program": "our DFT code", "energy_above_hull_meV_per_atom": 65, "magnetic_order": "none"}, "notes_on_the_results": {"notes": ["Within 1.5 eV of the Fermi level the density of states, per eV and atom and averaged over about 0.1 eV, is highest (0.81) at the lower end of that range. Within 1.5 eV of the Fermi level it is lowest (0.20) at +0.55 eV."]}, "run_times": {"this_property": ["Our DFT code, r²SCAN single point with density of states (7 atoms, 847 k-points, 5,292-point k-mesh for the density of states): 54 s on 16 vCPUs (AMD EPYC)."]}}